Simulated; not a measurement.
{"formula": "HoCuS2", "space_group": "Pnma", "property": "point defect", "of": {"defect": "Zr on Ho's site"}, "method": {"name": "HSE06 supercell at one k-point, with the atoms held where r²SCAN left them after a search in PBEsol, and corrected for its size", "program": "VASP 6.6.1, with our DFT code for the band gap and the permittivities, and pydefect 0.10.1 for the correction"}, "notes": ["Charges from +1 to −3 were calculated, in a supercell of 64 atoms whose images lie 10.0 Å apart. There, at one mean-value k-point, away from Γ, VASP relaxed 21 defect structures with PBEsol, and then, with r²SCAN, the best at each charge that the defect held. A relaxation stops, often at its first step in the second functional, once it is predicted to gain under 4 meV more in the first or 8 meV in the second, and that gain is counted. One that runs out of steps may have up to 50 meV left. The size correction (after Kumagai and Oba) uses a static permittivity of 13.4 to 16.3 by axis.", "Where Zr has a partly filled d or f shell, its levels are less sure, since its structures and spins come from semilocal functionals, and a hybrid too can misplace such a shell.", "Each charge's spin was chosen at a k-point that splits degenerate levels, and in PBEsol unless another came close there, so a higher one may be the true one. Only the nearest neighbours are listed, so longer bonds may be left out.", "The remaining notes are on the crystal's structure and ground state.", "Ho is calculated as trivalent, with its 4f electrons held in the core, so their moment and levels are left out. Its PAW file is pslibrary's, regenerated with an added f projector that was set by agreement with VASP.", "r²SCAN puts Cu's and Ag's filled d levels too high, so such a compound's gap is typically 0.6 to 1.1 eV too narrow, and can close."], "caution": "Some of these results are doubtful; see the notes after them.", "structure": {"cell": {"a": 13.345, "b": 3.925, "c": 6.225}, "sites": [["Ho", "4c", 0.1342, 0.25, 0.0009], ["Cu", "4c", 0.4562, 0.25, 0.1225], ["S", "4c", 0.2965, 0.25, 0.258], ["S", "4c", 0.4606, 0.25, 0.7452]], "relaxed_in": "r²SCAN", "starting_structure": "a measured one from the Crystallography Open Database"}, "values": {"host_band_gap_eV": 2.63, "stable_charges": [1, 0, -1], "further_charges_may_be_stable": true, "transition_levels": [{"charges": "+1/0", "above_valence_band_eV": 1.79, "below_conduction_band_eV": 0.84}, {"charges": "0/-1", "above_valence_band_eV": 2.48, "below_conduction_band_eV": 0.14}]}, "ground_state": {"method": "r²SCAN", "program": "our DFT code", "energy_above_hull_meV_per_atom": 0, "magnetic_order_without_4f_moments": "none"}, "notes_on_the_results": {"notes": ["VASP then ran HSE06 on five of the defect's structures and on the perfect cell, with the atoms held. Those are the states that were stable in r²SCAN or might become so, with any other spin that lay lowest in PBEsol but that neither of the two could hold, and the hybrid hasn't tested any other charge. The valence-band top is the perfect cell's highest level, moved by r²SCAN's step from its k-point to the true top, and the gap of 2.6 eV is HSE06's by our DFT code. The 4f electrons of Ho are held in the core, so any band edge, level or trapping that they would bring is left out.", "As the Fermi level rises through the gap, the defect's charge goes from +1 to 0, then −1. (+1/0) lies 1.79 eV above the valence-band top and 0.84 eV below the conduction-band bottom. (0/−1) lies 2.48 eV above the valence-band top and 0.14 eV below the conduction-band bottom.", "Counting from the valence-band top, the study from r²SCAN's energies, in the same gap, has (+1/0) at 1.79 eV. That study's energy at a charge of 0 isn't plain r²SCAN's, whose self-interaction tends to spread a carrier. The trapped electron's energy is taken from its orbital, as calculated in the same structure without that carrier.", "At a charge of +1, it has 6 S at 2.52 to 2.70 Å, where Ho had 6 S at 2.64 to 2.79 Å. At a charge of 0, with one unpaired electron and 80% of the atoms' spin on one Zr, it has 6 S at 2.58 to 2.75 Å, where Ho had 6 S at 2.64 to 2.79 Å. At a charge of −1, with two unpaired electrons and 66% of the atoms' spin on one Zr, it has 6 S at 2.59 to 2.78 Å and 2 Cu at 3.09 to 3.13 Å, where Ho had 6 S at 2.64 to 2.79 Å and 1 Cu at 3.29 Å.", "With self-interaction taken out, the study in r²SCAN traps an electron 0.84 eV from the conduction-band bottom, at a charge of 0. Methods can differ by half an eV or more on such a carrier, even on one structure.", "No starting structure put a second electron into the first one's distortion, so a state with two may lie lower than any here, which would deepen its level or add one.", "HSE06 often makes so wide a gap too narrow, by a few tenths of an eV or, in the widest, by over 2 eV, so levels may lie further from one edge or both than is given, and one just inside the true gap may be missed."], "on_the_method": {"known_error": "Twenty donors' levels were 0.13 eV from measured ones on average, but the eight deeper than 0.1 eV were 0.3 off and the worst 1.2."}}, "run_times": {"this_property": ["Our DFT code, r²SCAN single point (16 atoms, 30 k-points): 13 s on 4 vCPUs (AMD EPYC).", "Our DFT code, HSE06 single point with band energies (16 atoms, 30 k-points, bands at 4 k-points): 3.0 min on 16 vCPUs (AMD EPYC).", "Our DFT code, r²SCAN single point with band energies (16 atoms, 64 k-points, bands at 4 k-points): 20 s on 4 vCPUs (AMD EPYC).", "Our DFT code, r²SCAN DFPT Γ-point phonons, permittivity and Born charges with their ground state (16 atoms, 48 k-points, 384-point k-mesh for the field's response in a reduced basis): 8.2 min on 16 vCPUs (AMD EPYC).", "pydefect, finite-size charge corrections, 32 runs: 2 to 4 s each on 4 vCPUs, summing to 73 s.", "Its runs, timed or not, include those on the perfect crystal, and the semilocal search for the defect's structures."]}}